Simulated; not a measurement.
{"formula": "AmTe", "space_group": "Fm-3m", "property": "magnetic ground state among collinear orders", "method": {"name": "r²SCAN+rVV10", "program": "dft", "known_error": "On compounds of Ce, Yb and the actinides in our tests, it told rightly whether a magnet has a net moment or is an antiferromagnet in 29 of 41, and gave moments to 30 of 43 that have no magnetic order."}, "notes": ["The moments are spins alone, and a site's is that within a sphere whose radius is about 0.4 of its atom's shortest bond.", "The values with spin–orbit coupling rest on a further run, with no atom moved and the spins started along c. All the others leave it out.", "The polarisation is averaged over about 0.1 eV.", "Nearly all the compounds of Am from which the hull is built are copies of like elements' compounds, so a missing competing phase is likelier than usual.", "A partly filled 5f shell has several states in r²SCAN, and a calculation can end in one that is up to 0.1 eV per atom above the lowest, with another gap and another ranking of the magnetic orders. In our tests, r²SCAN's volumes for metals with moments on americium ran from 4 to 15% too large. In our tests against measurement, r²SCAN bound trivalent americium too weakly, by about 0.8 eV for each Am atom, and tetravalent by 0.4. So it can make americium divalent where it really isn't.", "The moments on americium are the spins alone, without the orbital moment. In trivalent americium, the usual kind, the orbital moment cancels the spin, so americium may really have no moment.", "r²SCAN+rVV10 can give a metal moments that are too large, or that the real one lacks, and can choose the wrong order."], "caution": "Some of these results are doubtful; see the notes after them.", "values": {"magnetic_order": "ferromagnetic", "kind_of_order_is_decided_in_this_method": true, "net_moment_μB_per_formula_unit": 7.0, "magnetisation_T": 1.23, "site_moments_μB": {"Am": 6.62, "Te": -0.09}, "spin_polarisation_at_fermi_level_percent": 82, "with_spin_orbit": {"sizes_of_spin_moments_μB": {"Am": 6.42}, "net_spin_moment_μB_per_formula_unit": 6.83}, "without_it_on_the_same_k_points": {"sizes_of_spin_moments_μB": {"Am": 6.62}, "net_spin_moment_μB_per_formula_unit": 7.0}, "list_of_orders": [{"order": "parallel spins", "energy_meV_per_magnetic_atom": 0}, {"order": "spins opposed in 1/4 of the Am–Am pairs at 4.54 Å and half at 6.42 Å", "energy_meV_per_magnetic_atom": 21}, {"order": "spins opposed in 2/3 of the Am–Am pairs at 4.54 Å and none at 6.42 Å", "energy_meV_per_magnetic_atom": 45}, {"order": "spins opposed in half of the Am–Am pairs at 4.54 Å and all at 6.42 Å", "energy_meV_per_magnetic_atom": 48}]}, "structure": {"cell": {"a": 6.417}, "sites": [["Am", "4a", 0, 0, 0], ["Te", "4b", 0.5, 0.5, 0.5]], "relaxed_in": "r²SCAN+rVV10", "starting_structure": "a guess, made by putting other elements into another crystal's structure, with its cell estimated from like compounds, by learned potentials and a fit to DFT's volumes"}, "ground_state": {"method": "r²SCAN+rVV10", "program": "dft", "energy_above_hull_meV_per_atom": 0}, "notes_on_the_results": {"notes": ["By their coarse meshes of k-points, the list's energies can be several meV off.", "The pairs that Te bridges at over 140° are Am–Te–Am at 6.42 Å (180°).", "This is the lowest state found from five collinear starts. The list's distances and energies, per Am, are from rougher runs with fewer k-points, on the structure relaxed from parallel spins. With the two compared states relaxed and with the full k-points, the best other state of short period (spins opposed in 2/3 of the pairs at 4.54 Å and none at 6.42 Å) lies 45 meV per Am higher. An order that turns over less often, as with two layers up and two down, or unevenly, as with one spin in four, lies closer to parallel spins, at +21 meV per Am with the full k-points, but isn't counted as the best other state. The list leaves out further states, from +58 up.", "The minority spin has a gap of 1.97 eV, with the Fermi level within 0.05 eV of its upper edge. DFT can miss strong correlation in the 5f bands of americium, so the real states at the Fermi level may be quite different.", "Spin–orbit coupling takes the ground state's density of states at the Fermi level from 0.20 to 0.33 per eV per atom."]}}